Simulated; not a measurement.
{"formula": "C6H6ClN3", "space_group": "P2_1/c", "property": "relaxed structure and formation energy", "method": {"name": "r²SCAN+rVV10", "program": "dft", "known_error": "On molecular and organic crystals with hydrogen in our tests, none with a Hubbard U, it put 14 formation energies 0.1 eV per atom below their measured enthalpies, and made volumes 5% too small, on average. Its competing phases and elements may have used any of our builds. Put on one zero, their energies agreed within 0.13 meV per atom in nine of ten, but about one magnetic run in fifty ended in another state."}, "notes": ["The hull is built from a list of measured and predicted phases of these elements, in the same method. Most of those were relaxed by a learned potential and then loosely by DFT, which in a few left the potential's cell as it was.", "The formation energy leaves out zero-point energy, which matters with so much hydrogen, and in our tests those of compounds rich in N–H bonds lay 0.06 to 0.19 eV per atom below their measured enthalpies.", "The cohesive energy is relative to free atoms, and not to free molecules.", "An organic compound can lie far above the hull and still keep, since its bonds change only over high barriers.", "The groups are judged by their atoms' distances, and leave out bonds to metals.", "A label such as C1 counts that element's sites, in the structure's order.", "The formation energy is relative to graphite, H₂ molecules, N₂ molecules and Cl₂ molecules.", "Our list of phases has no other structure of this formula, so none was compared.", "In a crystal of molecules, the gap in r²SCAN+rVV10 was typically 35 to 45% narrower than by G₀W₀ in our tests."], "structure": {"cell": {"a": 3.891, "b": 11.71, "c": 14.81, "beta": 95.76}, "sites": [["C", "4e", 0.0659, 0.1891, 0.0175], ["C", "4e", 0.0937, 0.1415, 0.6105], ["C", "4e", 0.0849, 0.6313, 0.4169], ["C", "4e", 0.1563, 0.1941, 0.5306], ["C", "4e", 0.1531, 0.6885, 0.3364], ["C", "4e", 0.2969, 0.1315, 0.4614], ["H", "4e", 0.1157, 0.1483, 0.9545], ["H", "4e", 0.1184, 0.6581, 0.7681], ["H", "4e", 0.16, 0.0536, 0.6262], ["H", "4e", 0.1595, 0.5426, 0.424], ["H", "4e", 0.3648, 0.6858, 0.2164], ["H", "4e", 0.3946, 0.5575, 0.2794], ["N", "4e", 0.0557, 0.7001, 0.8264], ["N", "4e", 0.3066, 0.6397, 0.2708], ["N", "4e", 0.4052, 0.0805, 0.4035], ["Cl", "4e", 0.4365, 0.6106, 0.6707]], "relaxed_in": "r²SCAN+rVV10", "before_relaxation": {"source": "a measured one from the Crystallography Open Database", "space_group": "P2_1/c", "cell": {"a": 4.094, "b": 11.856, "c": 14.842, "beta": 94.95}, "sites": [["C", "4e", 0.0595, 0.1899, 0.0183], ["C", "4e", 0.0884, 0.1433, 0.6098], ["C", "4e", 0.0921, 0.6349, 0.4176], ["C", "4e", 0.1527, 0.1955, 0.5316], ["C", "4e", 0.1619, 0.6912, 0.3374], ["C", "4e", 0.3034, 0.1342, 0.4624], ["H", "4e", 0.1029, 0.1529, 0.9654], ["H", "4e", 0.1041, 0.665, 0.7787], ["H", "4e", 0.1506, 0.0687, 0.6199], ["H", "4e", 0.151, 0.5597, 0.4261], ["H", "4e", 0.3567, 0.6825, 0.2256], ["H", "4e", 0.3816, 0.575, 0.2777], ["N", "4e", 0.0652, 0.6998, 0.8275], ["N", "4e", 0.3183, 0.644, 0.2727], ["N", "4e", 0.4184, 0.0851, 0.4072], ["Cl", "4e", 0.4424, 0.607, 0.6725]]}}, "values": {"formation_energy_eV_per_atom": -0.119, "energy_above_hull_meV_per_atom": 217, "cohesive_energy_eV_per_atom": 4.87, "band_gap_eV": 3.04, "gap_is_direct": false, "least_direct_gap_eV": 3.08, "density_g_per_cm3": 1.54, "volume_Å3_per_atom": 10.49, "magnetic_order": "none", "covalent_groups_of_non_metals_per_formula_unit": {"C6H6N3": 1}, "dimensions_of_bonding": 0, "is_polar": false, "nearest_neighbours_Å": {"H–N": 1.01, "C–H": 1.08, "C–N": 1.16, "C–C": 1.36, "H–Cl": 2.07}, "neighbours": {"C1 and C3": "1 H at 1.08 Å and 2 C at 1.36 to 1.42 Å (C–C–C 120°)", "C2": "1 H at 1.08 Å, 1 N at 1.34 Å and 1 C at 1.38 Å (N–C–C 120°)", "C4": "3 C (1 at 1.38, 1 at 1.41 and 1 at 1.42 Å)", "C5": "2 N at 1.32 and 1.36 Å and 1 C at 1.41 Å", "C6": "1 N at 1.16 Å and 1 C at 1.41 Å (N–C–C 178°)", "H1, H3 and H4": "1 C at 1.08 Å", "H2 and H6": "1 N at 1.03 to 1.04 Å, facing 1 Cl at 2.07 to 2.18 Å (N–H···Cl 155 to 167°)", "H5": "1 N at 1.01 Å, facing 1 N at 2.41 Å (N–H···N 116°)", "N1": "1 H at 1.04 Å and 2 C at 1.34 and 1.36 Å (C–N–C 123°)", "N2": "2 H at 1.01 and 1.03 Å (120° apart) and 1 C at 1.32 Å", "N3": "1 C at 1.16 Å", "Cl": "1 H at 2.07 Å"}, "lowest_mixture_of_other_formulas": [{"formula": "NH4Cl", "space_group": "P-43m", "share_of_atoms": 0.375, "formation_energy_eV_per_atom": -0.706, "structure_is_from": "the Materials Project"}, {"formula": "C3H6N6", "space_group": "P2_1/c", "share_of_atoms": 0.312, "formation_energy_eV_per_atom": -0.23}, {"formula": "C", "share_of_atoms": 0.312}], "energy_above_that_mixture_meV_per_atom": 217}, "measured": ["Measured at 298 K: a = 4.094 Å, b = 11.856 Å, c = 14.842 Å and β = 94.95° (Wen, Acta Crystallographica E, 2008; COD 2219158). The relaxed volume is 6.5% smaller. In the measured cell, the relaxed fractional coordinates put every atom but H within 0.10 Å of its measured place, and every H within 0.22 Å. A measured place of H is often rough, above all where it was found with X-rays, which hardly see H and put it too near the atom that it is bonded to.", "Measured: volume 11.21 Å³/atom (298 K, diffraction)."], "notes_on_the_results": {"notes": ["DFT reaches this structure both by itself and after a learned potential has taken the relaxation's first steps. No distortion of lower symmetry was looked for, except any that an order of spins or orbitals brings, so the crystal may be unstable against one.", "Its volume ends 6% smaller than in the measured structure from which it began. The calculation leaves out thermal and zero-point expansion.", "The strongest bonds, judged by their lengths, form separate C₆H₆N₃ groups and single Cl atoms, and the shortest contact between those is H–Cl at 2.07 Å. Between atoms other than H it is N–N at 3.00 Å.", "The relaxed crystal is itself among the listed phases, and the Materials Project or the COD lists a sample in its space group.", "No moments survive from a start with parallel spins.", "The band gap is indirect, from the zone-boundary point k = (0.5, 0, 0) to Γ. The least direct gap lies at Γ. Here k is in the reciprocal axes of the conventional cell."]}, "run_times": {"relaxation_and_ground_state": ["The learned potential PET-MAD, first guess at the structure, which DFT may not use (64 atoms): 35 s on 4 vCPUs (Intel Xeon).", "r²SCAN+rVV10 single point, 2 runs (64 atoms, spin-polarised): 16 s (12 k-points) and 19 s (20 k-points) on 16 vCPUs (AMD EPYC).", "r²SCAN+rVV10 relaxation, 5 runs (64 atoms): from 13 s (8 k-points, 9 steps) to 34 s (12 k-points, 12 steps) on 16 vCPUs, summing to 94 s.", "r²SCAN+rVV10 single point with band energies, 3 runs (64 atoms, 20 k-points): from 6 s (bands at 10 k-points) to 55 s (bands at 68 k-points) on 16 vCPUs, summing to 74 s.", "Together these used 56 vCPU-minutes."]}}